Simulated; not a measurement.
{"material": "NiSi₂ on AlAs(001)", "family": "semiconductors under one contact", "design": {"semiconductor": "AlAs", "face": "(001)", "contact": "NiSi2"}, "name": "NiSi₂ on AlAs(001)", "semiconductor": "AlAs", "semiconductor_face": "(001)", "contact": "NiSi2", "contact_structure": "fluorite type", "contact_space_group": "Fm-3m", "spin": "none, so any magnetic order is left out", "terminating_element": null, "segregated_element": null, "method": "Periodic cells of alternating semiconductor and contact, each with two interfaces and its own orientation of the contact, which takes the strain. The learned potential PET-MAD chose each cell's endings and arrangement. Our DFT code then relaxed all but the semiconductor's middle in r²SCAN (PAW, 480 eV). A barrier joins r²SCAN's Fermi level to the bulk's HSE06 band edges through the electrostatic potential in that middle, with spin–orbit coupling in the valence edge. It and the interface energy are means of the cell's two interfaces. The interface energy is against the bulk semiconductor and the strained contact, whose strain energy is the learned potential's, at the chemical potentials given, which are in the middle of any range that is left free, and against the pure element for any added atoms. That with no reservoir has each cell at the potentials that favour it least, of those that the two crystals allow. A relaxation has settled once its forces are under 0.12 eV/Å and the next step promises under 0.03 eV, or once they are under 0.35 eV/Å and two steps have gained under 0.03 eV.", "check_against_measurements": {"summary": "The calculated electron barriers were compared with 84 published values, for cleanly laid metals and a few silicides on 16 semiconductors, and their difference between two semiconductors under one contact was 0.42 eV off (root mean square), or 0.38 eV without two partly finished cases. Diamond, SiC, GaN and ZnO were then set aside, as their barriers had been 0.6 to 1.2 eV off in separate checks of changing the contact, and on the other eleven it was 0.30 eV off, against 0.58 eV for predicting none, with barriers that were 0.16 eV too low on average, and nearly 0.4 eV on ZnS, ZnTe and CdTe. The difference between two contacts on one III–V crystal was worse than predicting none, and so was that between two nitrides or other such compounds on Si or Ge. On Ge, counting a later comparison, six of the seven contacts that were calculated under 0.35 eV measure 0.49 to 0.60. The ordered alloys, InAs, GaSb, AlSb, AlP, BP, BAs, BeTe, CdSe, the polar faces of CdS, compound contacts on any of these but Si and Ge, hole barriers, interface energies and the effect of changing the face are unchecked.", "properties": {"electron barrier": {"bar": "missed, with an error in a change of 0.42 eV, against a bar of 0.40 and 1.50 for predicting no change, once two partly finished cases are counted", "least_change_taken_as_resolved": "0.45 eV"}}, "failed": {"a barrier's change between two contacts on one III–V crystal": "an error in a change of 0.22 eV, against a bar of 0.40 and 0.17 for predicting no change", "a barrier's change between two nitrides or other such compounds on Si or Ge": "an error in a change of 0.36 eV, against a bar of 0.40 and 0.26 for predicting no change"}}, "notes": ["arsenic's chemical potential is against its layers as r²SCAN relaxed them, which lie much further apart than in grey arsenic", "every interface is clean and at 0 K; the search lets the outer 3 to 4 Å of each crystal mix, which for a reactive metal can take up most or all of the contact, as that may be only 11 Å thick", "the search is short and can miss the lowest arrangement, and the barriers have no image lowering or band bending", "the k-mesh is shifted to leave out the zone's centre, so states at a band's very edge aren't sampled; a negative barrier means that the Fermi level lies in the band, and its size is rough", "VASP supplied the band edges' small steps from the k-mesh to the true extrema, and the spin–orbit shift"], "caution": "Some of these results are doubtful; see the notes after them.", "electron_barrier_eV": 1.02, "hole_barrier_eV": 0.97, "hse06_band_gap_eV": 1.99, "interface_energy_J_per_m2": 0.9, "interface_energy_with_no_reservoir_J_per_m2": 1.43, "values_are": "means over the cells", "cells_without_a_result": 0, "barrier_standard_error_eV": 0.15, "barrier_standard_error_is": "from these cells' scatter", "chemical_potentials_against_the_elements_eV": {"Al": -0.63, "As": -0.63, "Ni": -0.53, "Si": -0.26}, "cells": [{"contact_face": "(100)", "contact_strains_percent": [5.4, 5.4], "area_angstrom2": 64.4, "formula": "Al28As32Ni24Si40", "electron_barrier_eV": 1.17, "hole_barrier_eV": 0.82, "interface_energy_J_per_m2": 0.53, "k_mesh": [4, 4, 1], "largest_force_eV_per_angstrom": 0.059, "relaxation_settled": true, "thickest_mixed_layer_angstrom": 0.0, "contact_atoms": 64, "contact_atoms_over_3.6_angstrom_from_the_semiconductors": 48, "structure_from_the_learned_potential": {"lattice_angstrom": [[8.028, 0.0, 0.0], [0.0, 8.028, 0.0], [2.017, -2.024, 35.149]], "species": ["Ni", "Ni", "Ni", "Ni", "Si", "Si", "Si", "Si", "Si", "Si", "Si", "Si", "Ni", "Ni", "Ni", "Ni", "As", "As", "As", "As", "Al", "Al", "Al", "Al", "As", "As", "As", "As", "Al", "Al", "Al", "Al", "As", "As", "As", "As", "Al", "Al", "Al", "Al", "As", "As", "As", "As", "Al", "Al", "Al", "Al", "As", "As", "As", "As", "Al", "Al", "Al", "Al", "As", "As", "As", "As", "Al", "Al", "Al", "Al", "As", "As", "As", "As", "Al", "Al", "Al", "Al", "As", "As", "As", "As", "Ni", "Ni", "Ni", "Ni", "Si", "Si", "Si", "Si", "Si", "Si", "Si", "Si", "Ni", "Ni", "Ni", "Ni", "Si", "Si", "Si", "Si", "Si", "Si", "Si", "Si", "Ni", "Ni", "Ni", "Ni", "Si", "Si", "Si", "Si", "Si", "Si", "Si", "Si", "Ni", "Ni", "Ni", "Ni", "Si", "Si", "Si", "Si", "Si", "Si", "Si", "Si"], "cartesian_positions_angstrom": [[4.006, 4.021, -12.382], [4.006, 8.035, -12.382], [8.019, 4.021, -12.382], [8.019, 8.035, -12.382], [2.001, 4.015, -11.04], [2.001, 8.029, -11.04], [6.015, 8.029, -11.04], [6.015, 4.015, -11.04], [8.02, 6.028, -11.004], [4.006, 6.028, -11.004], [4.006, 2.015, -11.004], [8.02, 2.015, -11.004], [2.0, 6.022, -9.926], [6.014, 6.022, -9.925], [2.0, 2.008, -9.926], [6.014, 2.008, -9.925], [6.019, 8.033, -8.495], [2.005, 8.033, -8.495], [6.019, 4.019, -8.495], [2.005, 4.019, -8.495], [8.026, 4.011, -7.102], [8.026, -0.003, -7.102], [4.012, -0.003, -7.102], [4.012, 4.011, -7.102], [4.014, 6.018, -5.684], [4.014, 2.005, -5.684], [8.028, 6.018, -5.684], [8.028, 2.005, -5.684], [6.021, 2.007, -4.257], [6.021, 6.021, -4.257], [2.007, 2.007, -4.257], [2.007, 6.021, -4.257], [6.021, 4.014, -2.838], [6.021, 0.0, -2.838], [2.007, 4.014, -2.838], [2.007, 0.0, -2.838], [0.0, 0.0, -1.419], [0.0, 4.014, -1.419], [4.014, 0.0, -1.419], [4.014, 4.014, -1.419], [0.0, 2.007, 0.0], [0.0, 6.021, 0.0], [4.014, 2.007, 0.0], [4.014, 6.021, 0.0], [2.007, 6.021, 1.419], [2.007, 2.007, 1.419], [6.021, 6.021, 1.419], [6.021, 2.007, 1.419], [2.007, 0.0, 2.838], [2.007, 4.014, 2.838], [6.021, 0.0, 2.838], [6.021, 4.014, 2.838], [4.014, 4.014, 4.257], [4.014, 0.0, 4.257], [8.028, 4.014, 4.257], [8.028, 0.0, 4.257], [4.014, 6.02, 5.68], [4.014, 2.006, 5.68], [8.028, 6.02, 5.68], [8.028, 2.006, 5.68], [2.007, 2.007, 7.102], [6.021, 2.007, 7.102], [6.021, 6.02, 7.102], [2.007, 6.02, 7.102], [6.02, 4.013, 8.529], [2.006, 4.013, 8.529], [6.02, 8.026, 8.528], [2.006, 8.026, 8.529], [4.012, 4.018, 9.945], [-0.001, 4.018, 9.944], [8.026, 0.004, 9.944], [4.012, 0.004, 9.945], [4.016, 2.01, 11.34], [0.002, 6.024, 11.34], [4.016, 6.024, 11.34], [0.002, 2.01, 11.34], [2.007, 2.004, 12.77], [6.021, 2.004, 12.77], [6.021, 6.017, 12.77], [2.007, 6.017, 12.77], [2.005, 4.011, 13.849], [2.005, 8.025, 13.849], [6.018, 8.025, 13.849], [6.018, 4.011, 13.849], [0.0, 6.015, 13.884], [4.014, 2.002, 13.884], [0.0, 2.002, 13.884], [4.014, 6.015, 13.884], [-0.0, 8.019, 15.228], [-0.0, 4.005, 15.228], [4.013, 4.005, 15.228], [4.013, 8.019, 15.228], [4.013, 6.014, 16.459], [4.013, 2.0, 16.459], [-0.0, 6.014, 16.459], [-0.0, 2.0, 16.459], [6.022, 4.006, 16.424], [6.022, 8.019, 16.424], [2.008, 4.006, 16.424], [2.008, 8.019, 16.424], [2.008, 1.998, 17.734], [2.008, 6.012, 17.734], [6.022, 1.998, 17.734], [6.022, 6.012, 17.734], [2.007, 4.005, 18.997], [2.007, 8.019, 18.997], [6.021, 4.005, 18.997], [6.021, 8.019, 18.997], [4.016, 1.998, 18.998], [4.016, 6.012, 18.998], [0.002, 1.998, 18.998], [0.002, 6.012, 18.998], [0.001, 8.017, 20.264], [0.001, 4.004, 20.264], [4.015, 8.017, 20.264], [4.015, 4.004, 20.264], [0.001, 1.998, 21.535], [0.001, 6.011, 21.535], [4.015, 1.998, 21.535], [4.015, 6.011, 21.535], [2.009, 8.019, 21.57], [2.009, 4.005, 21.57], [6.022, 8.019, 21.57], [6.022, 4.005, 21.57]]}, "structure_relaxed_in_r2scan": {"lattice_angstrom": [[8.028, 0.0, 0.0], [0.0, 8.028, 0.0], [2.009, -2.01, 35.089]], "species": ["Ni", "Ni", "Ni", "Ni", "Si", "Si", "Si", "Si", "Si", "Si", "Si", "Si", "Ni", "Ni", "Ni", "Ni", "As", "As", "As", "As", "Al", "Al", "Al", "Al", "As", "As", "As", "As", "Al", "Al", "Al", "Al", "As", "As", "As", "As", "Al", "Al", "Al", "Al", "As", "As", "As", "As", "Al", "Al", "Al", "Al", "As", "As", "As", "As", "Al", "Al", "Al", "Al", "As", "As", "As", "As", "Al", "Al", "Al", "Al", "As", "As", "As", "As", "Al", "Al", "Al", "Al", "As", "As", "As", "As", "Ni", "Ni", "Ni", "Ni", "Si", "Si", "Si", "Si", "Si", "Si", "Si", "Si", "Ni", "Ni", "Ni", "Ni", "Si", "Si", "Si", "Si", "Si", "Si", "Si", "Si", "Ni", "Ni", "Ni", "Ni", "Si", "Si", "Si", "Si", "Si", "Si", "Si", "Si", "Ni", "Ni", "Ni", "Ni", "Si", "Si", "Si", "Si", "Si", "Si", "Si", "Si"], "cartesian_positions_angstrom": [[4.015, 4.01, -12.362], [4.015, 8.024, -12.362], [8.028, 4.01, -12.362], [8.028, 8.024, -12.362], [2.008, 4.012, -11.048], [2.008, 8.026, -11.048], [6.022, 8.026, -11.048], [6.022, 4.012, -11.048], [8.029, 6.017, -11.031], [4.015, 6.017, -11.031], [4.015, 2.003, -11.031], [8.029, 2.003, -11.031], [2.009, 6.018, -9.906], [6.022, 6.018, -9.906], [2.009, 2.005, -9.906], [6.022, 2.005, -9.906], [6.021, 8.024, -8.497], [2.007, 8.024, -8.497], [6.021, 4.01, -8.497], [2.007, 4.01, -8.497], [8.028, 4.011, -7.108], [8.028, -0.002, -7.108], [4.014, -0.002, -7.108], [4.014, 4.011, -7.108], [4.013, 6.018, -5.681], [4.013, 2.004, -5.681], [8.027, 6.018, -5.681], [8.027, 2.004, -5.681], [6.021, 2.007, -4.257], [6.021, 6.021, -4.257], [2.007, 2.007, -4.257], [2.007, 6.021, -4.257], [6.021, 4.014, -2.838], [6.021, 0.0, -2.838], [2.007, 4.014, -2.838], [2.007, 0.0, -2.838], [0.0, 0.0, -1.419], [0.0, 4.014, -1.419], [4.014, 0.0, -1.419], [4.014, 4.014, -1.419], [0.0, 2.007, 0.0], [0.0, 6.021, 0.0], [4.014, 2.007, 0.0], [4.014, 6.021, 0.0], [2.007, 6.021, 1.419], [2.007, 2.007, 1.419], [6.021, 6.021, 1.419], [6.021, 2.007, 1.419], [2.007, 0.0, 2.838], [2.007, 4.014, 2.838], [6.021, 0.0, 2.838], [6.021, 4.014, 2.838], [4.014, 4.014, 4.257], [4.014, 0.0, 4.257], [8.028, 4.014, 4.257], [8.028, 0.0, 4.257], [4.015, 6.02, 5.683], [4.015, 2.007, 5.683], [8.028, 6.02, 5.682], [8.028, 2.007, 5.682], [2.008, 2.006, 7.111], [6.022, 2.006, 7.111], [6.022, 6.019, 7.111], [2.008, 6.019, 7.111], [6.022, 4.012, 8.538], [2.009, 4.012, 8.538], [6.022, 8.026, 8.538], [2.009, 8.026, 8.538], [4.016, 4.011, 9.969], [0.002, 4.011, 9.968], [8.03, -0.003, 9.968], [4.016, -0.003, 9.969], [4.016, 2.003, 11.36], [0.003, 6.017, 11.359], [4.016, 6.017, 11.36], [0.003, 2.003, 11.359], [2.01, 2.002, 12.77], [6.023, 2.002, 12.77], [6.023, 6.016, 12.77], [2.01, 6.016, 12.77], [2.009, 4.009, 13.898], [2.009, 8.023, 13.898], [6.023, 8.023, 13.898], [6.023, 4.009, 13.898], [0.003, 6.015, 13.914], [4.016, 2.001, 13.914], [0.003, 2.001, 13.914], [4.016, 6.015, 13.914], [0.002, 8.021, 15.23], [0.002, 4.008, 15.23], [4.016, 4.008, 15.23], [4.016, 8.021, 15.23], [4.017, 6.014, 16.473], [4.017, 2.0, 16.473], [0.003, 6.014, 16.473], [0.003, 2.0, 16.473], [6.023, 4.007, 16.446], [6.023, 8.021, 16.446], [2.009, 4.007, 16.446], [2.009, 8.021, 16.446], [2.01, 2.0, 17.732], [2.01, 6.014, 17.732], [6.024, 2.0, 17.732], [6.024, 6.014, 17.732], [2.01, 4.007, 18.98], [2.01, 8.02, 18.98], [6.024, 4.007, 18.98], [6.024, 8.02, 18.98], [4.017, 1.999, 18.98], [4.017, 6.013, 18.98], [0.003, 1.999, 18.98], [0.003, 6.013, 18.98], [0.004, 8.02, 20.229], [0.004, 4.006, 20.229], [4.017, 8.02, 20.229], [4.017, 4.006, 20.229], [0.003, 1.999, 21.485], [0.003, 6.013, 21.485], [4.017, 1.999, 21.485], [4.017, 6.013, 21.485], [2.01, 8.021, 21.512], [2.01, 4.007, 21.512], [6.024, 8.021, 21.512], [6.024, 4.007, 21.512]]}}, {"contact_face": "(110)", "contact_strains_percent": [5.4, -0.6], "area_angstrom2": 64.4, "formula": "Al31As28Ni23Si38", "electron_barrier_eV": 0.87, "hole_barrier_eV": 1.12, "interface_energy_J_per_m2": 1.27, "rough_electron_barriers_at_the_semiconductors_upper_and_lower_faces_from_the_field_in_its_middle_eV": [1.07, 0.67], "k_mesh": [6, 2, 1], "largest_force_eV_per_angstrom": 0.059, "relaxation_settled": true, "thickest_mixed_layer_angstrom": 0.2, "contact_atoms": 61, "contact_atoms_over_3.6_angstrom_from_the_semiconductors": 37, "structure_from_the_learned_potential": {"lattice_angstrom": [[4.014, 4.014, 0.0], [-8.028, 8.028, 0.0], [-3.649, 1.748, 33.517]], "species": ["Ni", "Si", "Ni", "Ni", "Si", "Si", "Si", "Si", "Si", "Ni", "Si", "Si", "Al", "Ni", "Al", "Ni", "Al", "As", "As", "As", "As", "Al", "Al", "Al", "Al", "As", "As", "As", "As", "Al", "Al", "Al", "Al", "As", "As", "As", "As", "Al", "Al", "Al", "Al", "As", "As", "As", "As", "Al", "Al", "Al", "Al", "As", "As", "As", "As", "Al", "Al", "Al", "Al", "As", "As", "As", "As", "Al", "Al", "Al", "Al", "As", "As", "As", "As", "Al", "Al", "Al", "Al", "Ni", "Ni", "Si", "Si", "Si", "Si", "Si", "Ni", "Ni", "Si", "Ni", "Si", "Si", "Si", "Si", "Si", "Si", "Ni", "Ni", "Ni", "Si", "Si", "Si", "Si", "Si", "Si", "Ni", "Ni", "Ni", "Si", "Si", "Si", "Si", "Si", "Si", "Ni", "Ni", "Ni", "Si", "Si", "Si", "Si", "Si", "Si", "Ni", "Ni", "Ni"], "cartesian_positions_angstrom": [[-3.684, 8.037, -12.302], [-4.03, 10.356, -12.268], [-1.002, 5.434, -12.199], [1.686, 2.749, -12.211], [-5.983, 8.458, -12.256], [-3.326, 5.678, -12.187], [-1.28, 7.724, -12.117], [1.309, 5.134, -12.031], [-0.736, 3.126, -11.966], [-7.002, 7.365, -10.561], [2.805, 3.743, -10.471], [-4.74, 7.05, -10.421], [-2.727, 9.084, -10.356], [-4.316, 4.857, -10.33], [0.782, 1.771, -10.207], [-1.613, 1.965, -10.167], [-1.9, 5.758, -9.967], [-2.032, 3.746, -8.672], [-6.101, 8.35, -8.517], [-1.893, 7.761, -8.488], [1.954, 4.338, -8.407], [-4.004, 8.03, -7.164], [-0.122, 4.016, -7.126], [-3.905, 3.975, -7.099], [3.98, 4.031, -7.041], [0.008, 2.037, -5.666], [-0.009, 5.998, -5.675], [-4.019, 6.018, -5.73], [-4.007, 10.014, -5.702], [-2.007, 10.034, -4.257], [2.007, 2.007, -4.257], [-2.007, 2.007, -4.257], [-2.007, 6.021, -4.257], [-6.021, 8.028, -2.838], [2.007, 4.014, -2.838], [-2.007, 4.014, -2.838], [-2.007, 8.028, -2.838], [0.0, 8.028, -1.419], [-4.014, 8.028, -1.419], [0.0, 0.0, -1.419], [0.0, 4.014, -1.419], [-4.014, 6.021, 0.0], [-4.014, 10.034, 0.0], [0.0, 2.007, 0.0], [0.0, 6.021, 0.0], [-2.007, 2.007, 1.419], [-2.007, 6.021, 1.419], [-2.007, 10.034, 1.419], [2.007, 2.007, 1.419], [-2.007, 4.014, 2.838], [-2.007, 8.028, 2.838], [-6.021, 8.028, 2.838], [2.007, 4.014, 2.838], [0.0, 0.0, 4.257], [0.0, 4.014, 4.257], [-4.014, 4.014, 4.257], [-4.014, 8.028, 4.257], [-0.037, 1.997, 5.67], [0.018, 6.02, 5.711], [-3.992, 6.029, 5.712], [-4.038, 10.036, 5.654], [1.971, 2.03, 7.032], [-6.06, 6.043, 7.057], [-1.996, 2.004, 7.154], [-1.973, 5.935, 7.154], [-1.933, 8.059, 8.476], [-6.024, 8.085, 8.516], [2.047, 3.932, 8.558], [-1.937, 3.963, 8.633], [-4.05, 7.241, 9.75], [-3.949, 11.303, 9.834], [-3.995, 4.632, 9.98], [0.099, 3.955, 10.131], [1.0, 1.676, 10.251], [-2.663, 9.178, 10.414], [-0.305, 0.87, 11.913], [-5.518, 6.265, 11.984], [-0.972, 5.486, 11.996], [1.742, 2.834, 12.005], [-2.975, 3.463, 12.059], [-3.965, 10.522, 12.082], [-1.274, 7.845, 12.121], [-3.674, 8.148, 12.102], [1.363, 5.155, 12.142], [-6.99, 7.517, 13.852], [-2.299, 6.827, 13.879], [-4.986, 9.511, 13.858], [-4.294, 4.82, 13.89], [0.336, 4.132, 13.87], [-1.604, 2.166, 13.869], [0.709, 1.808, 13.906], [-1.977, 4.498, 13.96], [-4.65, 7.156, 13.977], [-5.675, 6.136, 15.769], [-0.31, 0.789, 15.737], [-2.989, 3.475, 15.773], [1.716, 2.831, 15.744], [-0.953, 5.504, 15.775], [-3.622, 8.183, 15.774], [1.373, 5.157, 15.738], [-1.301, 7.831, 15.782], [-3.985, 10.505, 15.756], [-4.994, 9.472, 17.605], [0.344, 4.133, 17.604], [-2.317, 6.826, 17.648], [-1.626, 2.169, 17.598], [-4.31, 4.829, 17.651], [-6.966, 7.501, 17.61], [-1.981, 4.493, 17.647], [-4.646, 7.154, 17.629], [0.703, 1.807, 17.6], [-0.335, 0.761, 19.441], [-3.026, 3.494, 19.526], [-5.639, 6.143, 19.531], [-0.978, 5.541, 19.51], [-3.638, 8.168, 19.525], [1.757, 2.808, 19.457], [-1.314, 7.844, 19.516], [-3.971, 10.49, 19.432], [1.358, 5.159, 19.414]]}, "structure_relaxed_in_r2scan": {"lattice_angstrom": [[4.014, 4.014, 0.0], [-8.028, 8.028, 0.0], [-3.641, 1.723, 33.504]], "species": ["Ni", "Si", "Ni", "Ni", "Si", "Si", "Si", "Si", "Si", "Ni", "Si", "Si", "Al", "Ni", "Al", "Ni", "Al", "As", "As", "As", "As", "Al", "Al", "Al", "Al", "As", "As", "As", "As", "Al", "Al", "Al", "Al", "As", "As", "As", "As", "Al", "Al", "Al", "Al", "As", "As", "As", "As", "Al", "Al", "Al", "Al", "As", "As", "As", "As", "Al", "Al", "Al", "Al", "As", "As", "As", "As", "Al", "Al", "Al", "Al", "As", "As", "As", "As", "Al", "Al", "Al", "Al", "Ni", "Ni", "Si", "Si", "Si", "Si", "Si", "Ni", "Ni", "Si", "Ni", "Si", "Si", "Si", "Si", "Si", "Si", "Ni", "Ni", "Ni", "Si", "Si", "Si", "Si", "Si", "Si", "Ni", "Ni", "Ni", "Si", "Si", "Si", "Si", "Si", "Si", "Ni", "Ni", "Ni", "Si", "Si", "Si", "Si", "Si", "Si", "Ni", "Ni", "Ni"], "cartesian_positions_angstrom": [[-3.698, 8.042, -12.305], [-4.052, 10.358, -12.262], [-1.001, 5.434, -12.178], [1.678, 2.785, -12.21], [-5.994, 8.484, -12.259], [-3.314, 5.708, -12.2], [-1.314, 7.745, -12.152], [1.317, 5.148, -12.022], [-0.734, 3.13, -11.948], [-6.997, 7.37, -10.577], [2.815, 3.755, -10.458], [-4.747, 7.026, -10.456], [-2.723, 9.093, -10.362], [-4.336, 4.855, -10.392], [0.779, 1.761, -10.212], [-1.621, 1.968, -10.138], [-1.948, 5.732, -9.94], [-2.025, 3.731, -8.618], [-6.074, 8.381, -8.517], [-1.912, 7.763, -8.484], [1.984, 4.328, -8.379], [-4.004, 8.03, -7.151], [-0.105, 4.003, -7.114], [-3.925, 3.972, -7.091], [4.014, 4.024, -7.052], [0.012, 2.024, -5.652], [-0.012, 5.996, -5.663], [-4.02, 6.016, -5.72], [-4.005, 10.013, -5.694], [-2.007, 10.034, -4.257], [2.007, 2.007, -4.257], [-2.007, 2.007, -4.257], [-2.007, 6.021, -4.257], [-6.021, 8.028, -2.838], [2.007, 4.014, -2.838], [-2.007, 4.014, -2.838], [-2.007, 8.028, -2.838], [0.0, 8.028, -1.419], [-4.014, 8.028, -1.419], [0.0, 0.0, -1.419], [0.0, 4.014, -1.419], [-4.014, 6.021, 0.0], [-4.014, 10.034, 0.0], [0.0, 2.007, 0.0], [0.0, 6.021, 0.0], [-2.007, 2.007, 1.419], [-2.007, 6.021, 1.419], [-2.007, 10.034, 1.419], [2.007, 2.007, 1.419], [-2.007, 4.014, 2.838], [-2.007, 8.028, 2.838], [-6.021, 8.028, 2.838], [2.007, 4.014, 2.838], [0.0, 0.0, 4.257], [0.0, 4.014, 4.257], [-4.014, 4.014, 4.257], [-4.014, 8.028, 4.257], [-0.027, 1.998, 5.659], [0.017, 6.018, 5.706], [-3.983, 6.032, 5.702], [-4.025, 10.041, 5.647], [1.982, 2.041, 7.037], [-6.046, 6.065, 7.062], [-1.984, 1.997, 7.151], [-1.972, 5.953, 7.172], [-1.916, 8.09, 8.464], [-6.006, 8.107, 8.512], [2.058, 3.946, 8.556], [-1.927, 3.956, 8.627], [-4.039, 7.235, 9.757], [-3.929, 11.267, 9.824], [-4.001, 4.64, 9.957], [0.102, 3.928, 10.126], [0.992, 1.662, 10.245], [-2.723, 9.176, 10.414], [-0.329, 0.866, 11.906], [-5.562, 6.204, 11.992], [-0.96, 5.528, 11.968], [1.744, 2.83, 12.006], [-3.009, 3.418, 12.034], [-3.98, 10.533, 12.107], [-1.284, 7.834, 12.143], [-3.676, 8.149, 12.105], [1.35, 5.139, 12.144], [-6.997, 7.518, 13.854], [-2.326, 6.804, 13.881], [-5.006, 9.497, 13.859], [-4.299, 4.822, 13.891], [0.334, 4.128, 13.869], [-1.609, 2.155, 13.863], [0.694, 1.811, 13.925], [-1.975, 4.476, 13.926], [-4.668, 7.153, 13.958], [-5.688, 6.117, 15.747], [-0.325, 0.772, 15.727], [-3.004, 3.458, 15.748], [1.722, 2.829, 15.734], [-0.953, 5.499, 15.748], [-3.624, 8.177, 15.754], [1.372, 5.146, 15.751], [-1.312, 7.818, 15.784], [-3.989, 10.49, 15.754], [-5.002, 9.457, 17.591], [0.324, 4.123, 17.603], [-2.321, 6.82, 17.643], [-1.622, 2.169, 17.594], [-4.32, 4.824, 17.645], [-6.957, 7.496, 17.594], [-1.996, 4.485, 17.618], [-4.642, 7.148, 17.603], [0.699, 1.798, 17.593], [-0.361, 0.747, 19.428], [-3.02, 3.491, 19.52], [-5.631, 6.136, 19.511], [-0.986, 5.533, 19.493], [-3.636, 8.156, 19.522], [1.76, 2.808, 19.443], [-1.312, 7.839, 19.507], [-3.965, 10.484, 19.395], [1.342, 5.151, 19.4]]}}], "notes_on_the_results": {"notes": ["in cell 1 the two interfaces together are rich in the semiconductor's anions, as the search could choose among a face's endings and add atoms; a real contact with fewer to draw on could have another barrier", "the search could add or remove atoms at the chemical potentials given, as if from a reservoir, and the interface energy includes what that gained; had the two crystals been their only source, with pure elements left over, the same cells would give 1.43 J/m², or less if those elements reacted in turn"]}, "run_times": ["structure search with the learned potential PET-MAD, 5 runs (120 to 195 atoms): 565 to 1,165 s each on 16 vCPUs (AMD EPYC, Intel Xeon).", "r²SCAN relaxation in our DFT code, 2 runs (120 to 124 atoms): 67 to 82 s each on 16 vCPUs (AMD EPYC, Intel Xeon).", "r²SCAN single point in our DFT code (124 atoms): 702 s on 16 vCPUs (Intel Xeon).", "r²SCAN single point in our DFT code (120 atoms): 98 s on 16 vCPUs (AMD EPYC)."]}